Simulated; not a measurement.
{"material": "amorphous Si₅₄B₃₄C₁₂ at 2.315 g/cm³", "nominal_atomic_percent": {"B": 34.0, "C": 12.0, "Si": 54.0}, "how_its_cells_were_made": "Learned potentials (NEPs) cooled 6 melts of about 100 atoms (starting temperature 2700 to 3700 K) at 5.8 to 30 K/ps, at the stated density. Of several coolings of each, the amorphous one of lowest energy was annealed by the learned potential PET-MAD. The amorphous ones were 4 from NEP89 and 2 from the NEP fitted to PBEsol. VASP, in r²SCAN+rVV10 without spin, then relaxed each glass's atoms at 0 K. Springs hindered gas molecules from forming while it was hot. The density is an input. So fast a quench leaves far more dangling bonds than a real film has, and the composition may really crystallise or unmix.", "cell": "Number 6 of 6. One cell's values scatter about the glass's.", "atoms_in_the_cell": {"B": 34, "C": 12, "Si": 54}, "structure": {"method": "A learned potential's quench, last relaxed in r²SCAN+rVV10 by our DFT code.", "cubic_cell_side_angstrom": 11.331, "positions_angstrom": {"B": [[8.19, 2.84, 7.74], [6.59, 5.28, 7.81], [9.81, 2.09, 7.97], [9.98, 6.64, 7.42], [5.71, 9.38, 2.16], [8.91, 4.48, 7.52], [3.88, 10.99, 0.67], [2.4, 8.6, 10.53], [9.09, 4.55, 3.74], [7.48, 9.9, 5.24], [8.67, 4.77, 0.53], [8.54, 3.01, 4.46], [6.05, 0.36, 8.41], [8.82, 6.45, 1.11], [4.98, 8.34, 0.97], [1.19, 7.81, 7.63], [7.7, 4.29, 8.68], [9.38, 5.13, 9.12], [10.91, 10.41, 8.86], [5.09, 4.93, 2.48], [10.48, 7.97, 3.39], [1.23, 8.48, 9.3], [9.66, 5.31, 5.12], [10.06, 4.41, 10.6], [4.97, 11.02, 2.1], [9.11, 5.03, 2.15], [8.28, 4.21, 10.33], [3.61, 9.28, 0.16], [8.38, 1.45, 8.87], [7.05, 6.98, 4.41], [7.5, 2.81, 9.49], [5.0, 11.3, 7.22], [3.99, 9.61, 1.79], [7.81, 7.26, 9.11]], "C": [[10.34, 10.37, 7.44], [10.57, 9.34, 4.38], [8.17, 8.83, 9.47], [9.42, 6.71, 8.87], [9.96, 7.36, 0.44], [6.65, 6.82, 8.01], [8.28, 8.93, 6.37], [7.57, 0.09, 8.65], [11.25, 9.27, 9.83], [9.09, 5.65, 6.51], [0.3, 6.73, 3.34], [11.29, 7.32, 6.74]], "Si": [[0.85, 9.75, 0.06], [7.21, 2.54, 5.96], [7.33, 6.16, 11.01], [10.64, 0.78, 6.67], [9.04, 10.51, 4.05], [8.49, 9.91, 7.93], [3.6, 3.43, 10.14], [7.59, 7.16, 6.34], [10.67, 1.04, 9.49], [6.24, 0.32, 5.62], [10.52, 8.77, 1.52], [7.08, 10.18, 10.09], [3.52, 5.82, 3.5], [2.1, 4.62, 4.91], [11.16, 5.88, 0.17], [1.53, 0.33, 5.8], [6.89, 10.65, 1.05], [5.85, 5.48, 4.26], [5.29, 6.27, 0.93], [2.06, 2.97, 8.43], [2.95, 1.89, 4.76], [8.13, 3.13, 2.37], [10.92, 3.61, 8.77], [1.88, 0.64, 9.0], [2.05, 2.76, 0.59], [5.48, 1.21, 0.59], [3.13, 8.17, 7.02], [0.11, 1.25, 3.03], [3.99, 5.74, 10.34], [3.36, 3.44, 6.47], [4.99, 1.09, 3.65], [3.08, 10.66, 7.32], [9.07, 10.71, 1.69], [5.59, 4.26, 6.29], [9.79, 8.08, 10.04], [5.02, 8.99, 10.19], [11.23, 5.11, 2.44], [5.61, 2.02, 9.69], [5.68, 2.98, 2.3], [2.6, 9.17, 3.18], [0.2, 6.14, 5.14], [6.2, 8.75, 4.04], [9.74, 1.42, 4.6], [10.25, 8.96, 6.18], [4.84, 7.27, 8.56], [11.12, 2.68, 11.14], [1.44, 3.19, 2.92], [3.97, 8.02, 4.76], [2.02, 6.73, 11.26], [9.78, 1.6, 1.42], [8.68, 6.79, 3.33], [1.91, 7.13, 2.37], [0.77, 10.43, 3.96], [2.16, 0.44, 0.03]]}}, "density": {"method": "It's an input.", "g_per_cm3": 2.31}, "pressure": {"method": "The static pressure at that density, in r²SCAN+rVV10 by our DFT code.", "known_error": "It was within 1.5 GPa of VASP's in 19 films. It depends on the quench, and isn't a prediction of a deposited film's stress.", "gpa": -4.6}, "thermal_conductivity": {"method": "Calculated by the harmonic theory of Allen and Feldman, in r²SCAN+rVV10 without spin, by our plane-wave PAW DFT code. That relaxed the cell's atoms again at its volume, to 0.003 eV/Å, and found its force constants by perturbation theory, at 500 eV and the k-point (¼, ¼, ¼). They were interpolated to 4×4×4 wavevectors. The long-ranged forces of the Born charges are left out in this cell, where the filled and empty levels at that k-point, which may be a defect's, lie within 0.5 eV, and the levels there are smeared by 0.05 eV. A mode's diffusivity sums its couplings to the others by the heat flux, and we gave that sum's delta function a Gaussian's standard deviation of 1.4 meV, which is four spacings of the lower half of the modes. The modes have Bose–Einstein statistics, and the structure is frozen at every temperature. Anharmonicity, the long free paths of sound waves, any electrons' heat and a film's interfaces are left out.", "known_error": "It failed its check, and can read far too low. For 17 films of silicon nitride, silicon and carbon at room temperature, it gave a median 0.7 of the measured value, and 0.4 to 1.0 for eight in ten. It told them apart no better than one constant does. Hydrogenated silicon came out at a third of the measured value, and a bulk diamond-like carbon at under a tenth. Three carbon films read 0.8 to 1.5 at room temperature, and 0.4 to 0.9 at 100 K.", "cautions": ["Some of these results are doubtful; see the notes after them."], "at_300_k_w_per_m_k": 0.799, "along_x_y_and_z_at_300_k_w_per_m_k": [0.77, 0.794, 0.833], "by_temperature_w_per_m_k": {"100 K": 0.412, "150 K": 0.58, "200 K": 0.686, "250 K": 0.754, "300 K": 0.799, "400 K": 0.853, "500 K": 0.881, "600 K": 0.898}, "notes_on_the_results": {"cautions": ["In this cell, halving or doubling the Gaussian changes the value at 100 K by 16%."]}}, "run_times": ["r²SCAN+rVV10 relaxation, perturbation theory and Allen–Feldman sums in our DFT code (100 atoms): 535 s on 16 vCPUs (AMD EPYC)."]}